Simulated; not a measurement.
{"formula": "V3Ge", "space_group": "Pm-3n", "property": "the elastic constants, and the bulk, shear and Young's moduli", "method": {"name": "small strains, starting from the crystal as relaxed in vdW-DF3-opt2", "program": "VASP 6.6.1", "run_in": "vdW-DF3-opt2", "as_run": ["VASP strained the relaxed crystal, in vdW-DF3-opt2."], "in_general": "The cell is strained slightly along each independent direction, its atoms are relaxed, and the elastic constants are read from the stresses, in the ground state's own method and magnetic order. The moduli are Hill's means for a dense polycrystal at 0 K. They say how a perfect crystal gives at first, and nothing of when it yields or breaks. Our DFT code, VASP or ABINIT gives the forces and stresses, and our own scripts fit the constants to them. Outside our DFT code they also relax the atoms, and they correct VASP's stress for its cutoff."}, "notes": ["VASP strained the relaxed crystal, in vdW-DF3-opt2."], "structure": {"cell": {"a": 4.725}, "sites": [["V", "6c", 0.25, 0, 0.5], ["Ge", "2a", 0, 0, 0]], "relaxed_in": "vdW-DF3-opt2", "starting_structure": "a measured one from the Crystallography Open Database"}, "values": {"bulk_modulus_in_GPa": 194, "shear_modulus_in_GPa": 45, "Young's_modulus_in_GPa": 126}, "notes_on_the_results": {"notes": ["Elastic constants in GPa (atoms relaxed under strains of about 2%): C₁₁ = 247, C₁₂ = 168, C₄₄ = 49.1.", "A polycrystal, by Hill's mean: bulk modulus 194 GPa, shear modulus 45.1 GPa, Young's modulus 126 GPa, Poisson's ratio 0.39."]}, "run_times": {"this_calculation": ["The learned potential PET-OMat, finite-difference Hessian to precondition DFT's relaxation, 2 runs (8 atoms): 8 s each on 4 vCPUs (AMD EPYC).", "VASP, vdW-DF3-opt2 relaxation in a fixed cell for the elastic constants, 2 runs (8 atoms, 14×14×14 k-mesh): 21 min (3 steps) and 30 min (5 steps) on 16 vCPUs (Intel Xeon).", "Together these used 14 vCPU-hours."]}}